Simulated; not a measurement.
{"formula": "SrMgF4", "space_group": "P2_1", "property": "relaxed structure and formation energy", "method": {"name": "r²SCAN", "program": "dft", "known_error": "On oxides and halides in our tests, it missed measured formation enthalpies by 0.07 eV per atom and volumes by 1% on average. Its competing phases and elements may have used any of our builds. Put on one zero, their energies agreed within 0.13 meV per atom in nine of ten, but about one magnetic run in fifty ended in another state."}, "notes": ["A learned potential took the relaxation's first steps, and DFT finished it. No distortion of lower symmetry was looked for, except any that an order of spins or orbitals brings, so the crystal may be unstable against one.", "The hull is built from a list of measured and predicted phases of these elements, in the same method. Most of those were relaxed by a learned potential and then loosely by DFT, which in a few left the potential's cell as it was.", "A label such as Sr1 counts that element's sites, in the structure's order.", "The formation energy is relative to fcc Sr (ferromagnetic in r²SCAN, unlike the real metal; the moments lower that metal by about 8 meV per Sr atom), hcp Mg and F₂ molecules.", "The gap of a halide in r²SCAN is typically 25 to 35% too narrow, by our tests."], "structure": {"cell": {"a": 7.473, "b": 16.888, "c": 7.801, "beta": 105}, "sites": [["Sr", "2a", 0.1576, 0, 0.1632], ["Sr", "2a", 0.1521, 0.67, 0.6604], ["Sr", "2a", 0.1681, 0.3349, 0.6652], ["Sr", "2a", 0.1821, 0.6799, 0.1679], ["Sr", "2a", 0.2151, 0.0187, 0.683], ["Sr", "2a", 0.2318, 0.3542, 0.1828], ["Mg", "2a", 0.3263, 0.8596, 0.4563], ["Mg", "2a", 0.3262, 0.8571, 0.9559], ["Mg", "2a", 0.3319, 0.1936, 0.9598], ["Mg", "2a", 0.3387, 0.1927, 0.4557], ["Mg", "2a", 0.3383, 0.5245, 0.4621], ["Mg", "2a", 0.3428, 0.5251, 0.9584], ["F", "2a", 0.0892, 0.9198, 0.8712], ["F", "2a", 0.0958, 0.5839, 0.3864], ["F", "2a", 0.0984, 0.9248, 0.4287], ["F", "2a", 0.1006, 0.2591, 0.9276], ["F", "2a", 0.113, 0.2598, 0.3744], ["F", "2a", 0.1118, 0.5888, 0.9134], ["F", "2a", 0.16, 0.7656, 0.4276], ["F", "2a", 0.171, 0.1002, 0.4007], ["F", "2a", 0.172, 0.4334, 0.9029], ["F", "2a", 0.177, 0.0989, 0.9388], ["F", "2a", 0.2124, 0.4256, 0.446], ["F", "2a", 0.2091, 0.756, 0.9098], ["F", "2a", 0.275, 0.1906, 0.6921], ["F", "2a", 0.2763, 0.859, 0.1942], ["F", "2a", 0.3372, 0.5467, 0.7099], ["F", "2a", 0.3495, 0.507, 0.2118], ["F", "2a", 0.3821, 0.8705, 0.7192], ["F", "2a", 0.3841, 0.2072, 0.2193], ["F", "2a", 0.4206, 0.9723, 0.4557], ["F", "2a", 0.4237, 0.9681, 0.0051], ["F", "2a", 0.4312, 0.3054, 0.9497], ["F", "2a", 0.4344, 0.634, 0.4464], ["F", "2a", 0.4515, 0.2982, 0.5249], ["F", "2a", 0.4521, 0.63, 0.0381]], "relaxed_in": "r²SCAN", "before_relaxation": {"source": "a measured one from the Crystallography Open Database", "space_group": "P2_1", "cell": {"a": 7.493, "b": 16.925, "c": 7.825, "beta": 105.04}, "sites": [["Sr", "2a", 0.1619, 0, 0.1651], ["Sr", "2a", 0.1635, 0.6701, 0.6649], ["Sr", "2a", 0.1692, 0.3342, 0.6655], ["Sr", "2a", 0.1836, 0.6773, 0.1689], ["Sr", "2a", 0.2084, 0.0159, 0.6802], ["Sr", "2a", 0.2217, 0.3509, 0.1805], ["Mg", "2a", 0.329, 0.8571, 0.4579], ["Mg", "2a", 0.3296, 0.8553, 0.9568], ["Mg", "2a", 0.3317, 0.1908, 0.9597], ["Mg", "2a", 0.3367, 0.1904, 0.4568], ["Mg", "2a", 0.3366, 0.5228, 0.4621], ["Mg", "2a", 0.3408, 0.523, 0.9577], ["F", "2a", 0.0934, 0.9186, 0.8749], ["F", "2a", 0.0952, 0.5835, 0.3906], ["F", "2a", 0.0993, 0.922, 0.4246], ["F", "2a", 0.1006, 0.2561, 0.9221], ["F", "2a", 0.1079, 0.2565, 0.3804], ["F", "2a", 0.1103, 0.5874, 0.9095], ["F", "2a", 0.1631, 0.7637, 0.4274], ["F", "2a", 0.1717, 0.0972, 0.4035], ["F", "2a", 0.1715, 0.4314, 0.9036], ["F", "2a", 0.1778, 0.0958, 0.9344], ["F", "2a", 0.2035, 0.4248, 0.4416], ["F", "2a", 0.2036, 0.7564, 0.9114], ["F", "2a", 0.2838, 0.1893, 0.6962], ["F", "2a", 0.2872, 0.8586, 0.1963], ["F", "2a", 0.3337, 0.5418, 0.7102], ["F", "2a", 0.3437, 0.5101, 0.2099], ["F", "2a", 0.3753, 0.867, 0.719], ["F", "2a", 0.3776, 0.2042, 0.2174], ["F", "2a", 0.4252, 0.97, 0.4613], ["F", "2a", 0.4286, 0.966, 0.0008], ["F", "2a", 0.4302, 0.3029, 0.9537], ["F", "2a", 0.4351, 0.6329, 0.4534], ["F", "2a", 0.4467, 0.297, 0.5192], ["F", "2a", 0.4481, 0.6293, 0.0251]]}}, "values": {"formation_energy_eV_per_atom": -4.022, "energy_above_hull_meV_per_atom": 16, "cohesive_energy_eV_per_atom": 5.19, "band_gap_eV": 7.72, "gap_is_direct": true, "least_direct_gap_eV": 7.72, "density_g_per_cm3": 3.94, "volume_Å3_per_atom": 13.21, "magnetic_order": "none", "dimensions_of_bonding": 3, "is_polar": true, "nearest_neighbours_Å": {"Mg–F": 1.91, "Sr–F": 2.38}, "neighbours": {"Sr1 and Sr3": "9 F at 2.38 to 2.70 Å", "Sr2": "10 F (7 at 2.38 to 2.62 and 3 at 3.07 to 3.41 Å) and 2 Mg at 3.39 and 3.42 Å [1 more F at 3.65 Å]", "Sr4 and Sr5": "10 F at 2.44 to 3.16 Å [more F from 3.41 Å]", "Sr6": "10 F at 2.42 to 2.91 Å", "Mg1, Mg2, Mg3, Mg4, Mg5 and Mg6": "6 F at 1.91 to 2.04 Å [MgF₆ octahedron, angles 77 to 102°]", "F1, F2, F3, F4, F5, F6, F7, F8 and F9": "1 Mg at 1.98 to 2.02 Å and 3 Sr at 2.44 to 2.64 Å", "F10": "1 Mg at 1.96 Å and 3 Sr (1 at 2.45, 1 at 2.49 and 1 at 2.93 Å)", "F11 and F12": "1 Mg at 1.91 Å and 2 Sr at 2.38 to 2.44 Å", "F13, F14 and F22": "2 Mg at 1.94 to 2.02 Å (138 to 159° apart) and 2 Sr (1 at 2.53 to 2.60 and 1 at 2.94 to 3.10 Å)", "F15 and F24": "2 Mg at 1.93 to 1.98 Å (141 to 158° apart) and 1 Sr at 2.47 to 2.62 Å", "F16": "2 Mg at 1.99 and 2.00 Å (162° apart) and 3 Sr (1 at 2.72, 1 at 3.15 and 1 at 3.16 Å)", "F17, F19, F20, F21 and F23": "2 Mg at 1.93 to 2.04 Å (135 to 154° apart) and 2 Sr at 2.60 to 2.91 Å", "F18": "2 Mg at 1.97 and 1.98 Å (155° apart) and 2 Sr at 2.71 and 3.41 Å"}, "shortest_distances_of_other_pairs_Å": {"Sr–Mg": 3.31, "Mg–Mg": 3.67, "Sr–Sr": 3.89}, "lowest_mixture_of_other_formulas": [{"formula": "MgF2", "space_group": "P4_2/mnm", "share_of_atoms": 0.5, "formation_energy_eV_per_atom": -3.835, "structure_is_from": "the Materials Project"}, {"formula": "SrF2", "space_group": "Fm-3m", "share_of_atoms": 0.5, "formation_energy_eV_per_atom": -4.24, "structure_is_from": "the Materials Project"}], "energy_above_that_mixture_meV_per_atom": 16}, "measured": ["Measured at 298 K: a = 7.493 Å, b = 16.925 Å, c = 7.825 Å and β = 105.04° (Ishizawa et al., Acta Crystallographica C, 2001; COD 2012071). The relaxed volume is 0.8% smaller. In the measured cell, the relaxed fractional coordinates put every atom within 0.10 Å of its measured place.", "Measured on SrMgF4 (Cmcm): density 3.9 g/cm³ (X-ray density, X-ray powder diffraction).", "Measured: volume 13.31 Å³/atom (298 K, diffraction)."], "notes_on_the_results": {"notes": ["Through its 9 to 10 F, each Sr shares faces with 2 Sr and 2 Mg, edges with 2 to 4 Sr and 1 to 4 Mg, and corners with 1 to 5 Sr and 1 to 4 Mg. Through their 6 F, Mg1, Mg3, Mg4 and Mg6 each share faces with 2 Sr, edges with 3 Sr, and corners with 2 Sr and 4 Mg (Mg–F–Mg 135 to 162°). Through their 6 F, Mg2 and Mg5 each share faces with 2 Sr, edges with 2 Sr, and corners with 3 Sr and 4 Mg (Mg–F–Mg 135 to 162°).", "Another structure of this formula, one from the Materials Project in space group Cmc2_1, lies 2 meV per atom above the crystal, which counts as a tie, and has nearly the same volume.", "The relaxed crystal is itself among the listed phases, one from the Materials Project, and the Materials Project or the COD lists a sample in its space group.", "No moments survive from a start with parallel spins.", "The band gap is direct, at Γ."]}, "run_times": {"relaxation_and_ground_state": ["The learned potential PET-MAD, first guess at the structure, which DFT may not use (72 atoms): 14 s on 4 vCPUs (Intel Xeon).", "r²SCAN single point, 2 runs (72 atoms): 52 s (12 k-points, spin-polarised) and 1.7 min (48 k-points) on 16 vCPUs (Intel Xeon).", "r²SCAN relaxation (72 atoms, 12 k-points, 4 steps): 42 s on 16 vCPUs (Intel Xeon).", "r²SCAN single point with band energies, 2 runs (72 atoms, 12 k-points): 36 s (bands at 5 k-points) and 2.3 min (bands at 42 k-points) on 16 vCPUs (AMD EPYC).", "Together these used 1.7 vCPU-hours."]}}